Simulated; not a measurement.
{"formula": "C12H30I4N2", "space_group": "C2/m", "property": "spin–orbit splittings at the band edges", "method": {"name": "r²SCAN with spin–orbit coupling", "program": "dft", "known_error": "In our tests on 11 semiconductors with no atom heavier than tellurium, r²SCAN's split-off energies were typically 5% under the measured ones (in Carrier and Wei, arXiv:cond-mat/0403409), while its gaps are usually too narrow, and its spin splittings have had only one test against measurement (Sakano et al., arXiv:1205.3005)."}, "notes": ["The bands, and so the gap, were made self-consistent with spin–orbit coupling, with no atom moved.", "The crystal has an inversion, which with time reversal keeps every level twofold, so no band's spins are split.", "Coordinates of k are in the reciprocal axes of the conventional cell.", "The remaining notes are on the crystal's structure and ground state.", "In a crystal of molecules, the gap in r²SCAN+rVV10 was typically 35 to 45% narrower than by G₀W₀ in our tests.", "With spin–orbit coupling a gap in r²SCAN+rVV10 is usually too narrow, so it needn't be nearer the real one than the gap without."], "structure": {"cell": {"a": 25.712, "b": 7.533, "c": 5.627, "beta": 101.28}, "sites": [["C", "4i", 0.0283, 0, 0.071], ["C", "4i", 0.0686, 0, 0.9044], ["C", "4i", 0.1235, 0, 0.0612], ["C", "4i", 0.2191, 0, 0.1174], ["C", "8j", 0.1684, 0.1611, 0.7737], ["H", "4i", 0.2529, 0, 0.0268], ["H", "8j", 0.0347, 0.1172, 0.1886], ["H", "8j", 0.0623, 0.1178, 0.7883], ["H", "8j", 0.1293, 0.1186, 0.1756], ["H", "8j", 0.1333, 0.158, 0.6305], ["H", "8j", 0.1677, 0.2789, 0.8853], ["H", "8j", 0.204, 0.1589, 0.6957], ["H", "8j", 0.2193, 0.1188, 0.2279], ["N", "4i", 0.1693, 0, 0.9289], ["I", "4i", 0.3246, 0, 0.6703], ["I", "4i", 0.4481, 0, 0.5522]], "relaxed_in": "r²SCAN+rVV10", "starting_structure": "a measured one from the Crystallography Open Database"}, "values": {"r²SCAN_gap_without_the_coupling_eV": 2.3, "r²SCAN_gap_with_the_coupling_eV": 2.1, "valence_top_at": "zone-boundary point k = (1, 0, −0.5)", "conduction_bottom_at": "zone-boundary point k = (1, 0, 0)", "valence_spin_splitting_meV": 0, "valence_spin_splitting_coefficient_α_eV_Å": 0, "conduction_spin_splitting_meV": 0, "conduction_spin_splitting_coefficient_α_eV_Å": 0}, "ground_state": {"method": "r²SCAN+rVV10", "program": "dft", "energy_above_hull_meV_per_atom": 84, "magnetic_order": "none"}, "notes_on_the_results": {"notes": ["Without the coupling, neither edge is a threefold level that lies clear of the other bands, so no split-off energy is given.", "The remaining notes are on the crystal's structure and ground state.", "Its volume ends 5% smaller than in the measured structure from which it began. The calculation leaves out thermal and zero-point expansion."]}, "run_times": {"this_property": ["r²SCAN single point (48 atoms, 18 k-points): 14 s on 4 vCPUs (Intel Xeon).", "r²SCAN single point (48 atoms, 80 k-points): 17 s on 16 vCPUs (Intel Xeon).", "r²SCAN single point with band energies, 2 runs (48 atoms, 18 k-points): 14 s (bands at 27 k-points) and 16 s (bands at 56 k-points) on 16 vCPUs (Intel Xeon).", "r²SCAN+SOC single point with band energies (48 atoms, 18 k-points, with a search for the band edges over many further k-points): 42 s on 16 vCPUs (Intel Xeon).", "Together these used 25 vCPU-minutes."]}}